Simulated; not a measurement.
{"formula": "CaMgB6O8(OH)6·3H2O", "space_group": "P2/c", "property": "orbital make-up of the electronic states", "method": {"name": "r²SCAN, with Löwdin's projections of the states", "program": "our DFT code", "known_error": "In our tests on 61 crystals, our DFT code and VASP agreed within 0.05 eV on a centre and 1 point on a share nine times in ten, but another choice of orbitals often changes a share by 10 to 60% of itself, and typically moves a centre by 0.1 eV, or by 0.3 for an early metal's d and 0.7 for a metal's p."}, "notes": ["Our DFT code projects the states on free atoms' orbitals, made orthogonal by Löwdin's method, and our own script averages over energy, so counts and shares are approximate.", "A shell's centre is the mean energy of the middle 80% of its filled states, over all its element's atoms, and its marks are the means around their 10% and 90% points. Its count includes its share of the bonds, so a formally empty shell has one too.", "What a shell has below the lowest energy that is counted, as in the 2s bands of N, O and F, is left out, so its count can be short.", "Energies are from the valence-band top, and states are counted down to −12 eV. A shell may have gaps between its marks, so its centre is a mean and needn't be a level. Weight in a distant band can pull a mark far out, and the centre too.", "The shares of the highest filled and the lowest empty state are means over any states that are degenerate with them. Those within 0.3 eV can differ, since a flatter band nearby can outweigh that state.", "The empty d shell of Ca is projected on for the shares, and not for the counts.", "The d shell of Ca is wide enough to take in part of the neighbours' states, so its weight in the filled states can be too high.", "The remaining notes are on the crystal's structure and ground state.", "The gap in r²SCAN is typically 20 to 30% too narrow, by our tests."], "caution": "Some of these results are doubtful; see the notes after them.", "values": {"filled_shells": {"H 1s": {"electrons_per_atom": 0.4, "centre_eV": -6.46, "lower_mark_eV": -7.9, "upper_mark_eV": -3.6}, "B 2p": {"electrons_per_atom": 1.1, "centre_eV": -5.07, "lower_mark_eV": -7.4, "upper_mark_eV": -2.5}, "O 2p": {"electrons_per_atom": 5.0, "centre_eV": -3.16, "lower_mark_eV": -7.2, "upper_mark_eV": -0.6}}, "shares_within_0.3_eV_of_the_valence_band_top_percent": {"O 2p": 97, "Ca 3d": 1, "B 2p": 1, "the rest": 1}, "shares_within_0.3_eV_of_the_conduction_band_bottom_percent": {"H 1s": 33, "O 2p": 4, "B 2p": 2, "Ca 3d": 1, "the rest": 60}, "shares_of_the_highest_filled_state_percent": {"O 2p": 98, "the rest": 1}, "shares_of_the_lowest_empty_state_percent": {"H 1s": 32, "O 2p": 3, "B 2p": 1, "Ca 3d": 1, "the rest": 63}}, "structure": {"cell": {"a": 11.73, "b": 6.665, "c": 8.218, "beta": 102.67}, "sites": [["Ca", "2e", 0, 0.0243, 0.25], ["Mg", "2b", 0.5, 0.5, 0], ["H", "4g", 0.0593, 0.334, 0.0107], ["H", "4g", 0.1551, 0.5074, 0.2217], ["H", "4g", 0.2818, 0.4734, 0.5278], ["H", "4g", 0.4003, 0.1277, 0.9499], ["H", "4g", 0.4307, 0.287, 0.2399], ["H", "4g", 0.4775, 0.1465, 0.5985], ["B", "4g", 0.1157, 0.2615, 0.5505], ["B", "4g", 0.2684, 0.0043, 0.656], ["B", "4g", 0.2758, 0.2135, 0.4074], ["O", "2f", 0.5, 0.3767, 0.25], ["O", "4g", 0.0097, 0.2166, 0.973], ["O", "4g", 0.1458, 0.4684, 0.6037], ["O", "4g", 0.1514, 0.2292, 0.3931], ["O", "4g", 0.1741, 0.1126, 0.6784], ["O", "4g", 0.3095, 0.1592, 0.2524], ["O", "4g", 0.3253, 0.0528, 0.5321], ["O", "4g", 0.3321, 0.4085, 0.4631], ["O", "4g", 0.451, 0.2201, 0.9043]], "relaxed_in": "r²SCAN", "starting_structure": "a calculated one from the Materials Project"}, "ground_state": {"method": "r²SCAN", "program": "our DFT code", "energy_above_hull_meV_per_atom": 0, "magnetic_order": "none"}, "notes_on_the_results": {"notes": ["The rest of the states lies in shells that aren't named, such as most elements' outer s, or in no orbital, as between the atoms. At the conduction-band bottom it is so large that the named shells are a poor description. Most metals' empty p shells aren't projected on, so their neighbours' counts and shares take in part of that weight."]}, "run_times": {"this_property": ["Our DFT code, r²SCAN single point with density of states, 2 runs (74 atoms, 36 k-points, 315-point k-mesh for the density of states): 2.0 min each on 16 vCPUs (AMD EPYC).", "Of these, the runs added for the analysis of the shells (methods run: r²SCAN) used 32 vCPU-minutes.", "Of these, the runs added for the analysis of the band edges (methods run: r²SCAN) used 33 vCPU-minutes.", "A calculation may also rest on runs that weren't added for it."]}}